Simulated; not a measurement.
{"title": "H(g) + Cl* → HCl(g), at a surface Si atom on Cl-covered Si(001)-2×1", "sort": "abstraction by a radical", "process": "epitaxy on Si from the vapour, or its doping, pretreatment or contamination", "equation": "H(g) + Cl* → HCl(g)", "surface": "Cl-covered Si(001)-2×1: rows of dimers, eight to a cell. Each dangling bond bears Cl. The site is a surface Si atom. In the equation, * marks a group on the surface.", "molecules": ["atomic hydrogen"], "series": [{"series": "abstraction by a radical, as the reaction changes (crystal: Si; face: (001)-2×1; cover of the other sites: Cl; at a surface Si atom)", "what_changes": "the reaction", "here": "H(g) + Cl* → HCl(g)"}, {"series": "abstraction by a radical, as the crystal changes (reaction: H(g) + Cl* → HCl(g); face: (001)-2×1; cover of the other sites: Cl)", "what_changes": "the crystal", "here": "Si, at a surface Si atom"}, {"series": "abstraction by a radical, as the crystal changes (reaction: H(g) + Cl* → HCl(g); face: (001)-2×1; cover of the other sites: Cl; strain: that of growth on Si; at a surface Si atom)", "what_changes": "the crystal", "here": "Si"}, {"series": "abstraction by a radical, as the face changes (reaction: H(g) + Cl* → HCl(g); crystal: Si; cover of the other sites: Cl)", "what_changes": "the face", "here": "(001)-2×1, at a surface Si atom"}, {"series": "abstraction by a radical, as the site's atoms change (reaction: H(g) + Cl* → HCl(g); crystal: Si; face: (001)-2×1; cover of the other sites: Cl)", "what_changes": "the site's atoms", "here": "at a surface Si atom"}, {"series": "abstraction by a radical, as the strain changes (reaction: H(g) + Cl* → HCl(g); crystal: Si; face: (001)-2×1; cover of the other sites: Cl; at a surface Si atom)", "what_changes": "the strain", "here": "none"}, {"series": "abstraction by a radical, as a guest atom changes (reaction: H(g) + Cl* → HCl(g); crystal: Si; face: (001)-2×1; cover of the other sites: Cl; at a surface Si atom)", "what_changes": "a guest atom", "here": "none"}], "method": {"slab": "The slab has 7 atomic layers, and was built at the bulk's r²SCAN+rVV10 lattice constants. Its lowest two layers are held, as is the underside's ending of H. The top's reconstruction and cover were chosen, and weren't tested against others. For this record DFT relaxed all but the 64 held atoms of the slab's 160 (Si₁₁₂H₃₂Cl₁₆), in a periodic cell of 15.37 by 15.37 Å at 90° (2.36 nm²) that is 25 Å high.", "dft": "Plane-wave PAW DFT in our DFT code, with a cutoff of 510 eV (around which the plane waves fade out), the single k-point (0.25, 0.25), Gaussian smearing of 0.02 eV and a dipole correction. Each gas is one molecule in a box, at the same cutoff. Structures were converged on r²SCAN+rVV10's own forces, to 0.03 eV/Å unless a doubt says otherwise, by our optimiser, in which a learned potential only chooses the next point. Each energy is then a single point with a search for lower electronic states, magnetic ones included. The values in HSE06-D3(BJ), rev-vdW-DF2 and RPBE are such single points on r²SCAN+rVV10's structures, and not those methods' own minima or saddles. RPBE has no dispersion term, so can put a state that dispersion binds, as it does a large adsorbed molecule, far too high.", "search": "Paths were searched with the potential PET-MAD (PET-MAD-S 1.6, learned from r²SCAN without spin), with D3(BJ) added. From 1 choice of reacting atoms it relaxed 80 poses with the bonds half made, tried to climb from 16 of them to saddles, and drove the bonds from 10 other starts, and found 10 paths, repeats included. One of the lowest paths was then tried in DFT. Each saddle has a negative curvature in DFT, and was followed down on both sides. A lower path, or another reaction altogether, may exist. Any barrier between the gas and the path's start wasn't searched for in DFT.", "clusters": "A value “on a cluster” is the slab's in HSE06-D3(BJ), plus the named method's less HSE06-D3(BJ)'s on H10ClSi4, which is cut from each structure around the reacting atoms, with H on its 9 cut bonds. A gas is its own cluster. Those runs are our DFT code's, all-electron and scalar-relativistic, with the functionals in x2c-TZVPPall with added diffuse functions, and with no counterpoise correction. CCSD(T) is on restricted Hartree–Fock orbitals, with a frozen core and frozen natural orbitals, in x2c-TZVPPall, and MP2 adds the step to x2c-QZVPPall with diffuse functions, without extrapolating. Whatever the cluster leaves out, such as most of a molecule's binding by dispersion, stays the hybrid's. As a test of the cut, the change from r²SCAN+rVV10 to HSE06-D3(BJ) in the barrier differs by 0.02 eV between cluster and slab, or 8% of that value.", "zero_point_terms": "They are harmonic, from the vibrations of 6 atoms at and around the reacting bonds, with all the others held. Each is for r²SCAN+rVV10's own states, and needn't suit a method whose value is between others."}, "known_errors": ["This sort of step missed our check against measurements. Against 3 measured activation energies for an H atom to take hydrogen from silicon or diamond, with zero-point terms added and the lowest of our mechanisms for each, r²SCAN+rVV10 was off by 0.15 eV on average (131% of their mean size), and too low in each. Most of that error is diamond's, as silicon has almost no barrier.", "In 94 random steps of this kind, a second search with two to four times the tries found a path more than 0.1 eV lower, or one with no barrier, in 6, where barriers averaged 1.0 eV. Six slower ones hadn't ended, and neither search can find a mechanism that wasn't among its routes.", "On our structures, mostly of non-metals, VASP's single points repeated 133 of r²SCAN+rVV10's barriers to 0.008 eV on average (1% of their mean size), and 159 reaction energies to 0.012 eV (1%). A finer k-mesh moved such values by under 0.01 eV on average (under 1%), and by 0.17 eV at most.", "Energies are electronic ones, extrapolated to no smearing, with no zero-point, thermal or entropy terms and no spin–orbit coupling. They hold for this slab and coverage, and the slab's size wasn't varied for this case."], "reacting_bonds": {"site_and_mechanism": "the radical bonds to the Cl atom", "bonds_to_form": ["H161–Cl159"], "bonds_to_break": ["Si11–Cl159"]}, "outcome": "One saddle was found on the path.", "values": [{"quantity": "barrier", "definition": "The energy of the saddle less that of intermediate 1.", "eV": {"r²SCAN+rVV10": 0.25, "CCSD(T) on a cluster": 0.52, "HSE06-D3(BJ)": 0.36, "rev-vdW-DF2": 0.14, "RPBE": 0.18, "ωB97M-V on a cluster": 0.52}, "agreement": "The slab's 3 methods with dispersion span 0.22 eV, or 88% of r²SCAN+rVV10's value.", "zero_point_term_to_add_eV": {"r²SCAN+rVV10": -0.01}}, {"quantity": "saddle's energy from the gas", "definition": "The energy of the saddle less that of the reactants apart. It's negative where the saddle lies below the gas's level.", "eV": {"r²SCAN+rVV10": 0.18, "CCSD(T) on a cluster": 0.5, "HSE06-D3(BJ)": 0.34, "rev-vdW-DF2": 0.07, "RPBE": 0.26, "ωB97M-V on a cluster": 0.53}, "agreement": "The slab's 3 methods with dispersion agree on the sign, and span 0.27 eV, or 150% of r²SCAN+rVV10's value. RPBE, without dispersion, has the same sign as r²SCAN+rVV10.", "zero_point_term_to_add_eV": {"r²SCAN+rVV10": 0.02}}, {"quantity": "reverse barrier", "definition": "The energy of the saddle less that of the path's end.", "eV": {"r²SCAN+rVV10": 0.73, "CCSD(T) on a cluster": 1.04, "HSE06-D3(BJ)": 0.88, "rev-vdW-DF2": 0.76, "RPBE": 0.94, "ωB97M-V on a cluster": 1.01}, "agreement": "The slab's 3 methods with dispersion span 0.15 eV, or 21% of r²SCAN+rVV10's value.", "zero_point_term_to_add_eV": {"r²SCAN+rVV10": -0.14}}, {"quantity": "largest rise", "definition": "Each method's own largest rise from one state to a later one, between the reactants and the products, among the states that it calculated. In r²SCAN+rVV10 it's from intermediate 1 to the saddle.", "eV": {"r²SCAN+rVV10": 0.25, "CCSD(T) on a cluster": 0.52, "HSE06-D3(BJ)": 0.36, "rev-vdW-DF2": 0.19, "RPBE": 0.26, "ωB97M-V on a cluster": 0.53}, "agreement": "The slab's 3 methods with dispersion span 0.17 eV, or 68% of r²SCAN+rVV10's value.", "zero_point_term_to_add_eV": {"r²SCAN+rVV10": -0.01}}, {"quantity": "adsorption energy", "definition": "The energy of intermediate 1 less that of the reactants apart. It's negative where the gas binds, before it reacts. Only places near the reacting sites were searched.", "eV": {"r²SCAN+rVV10": -0.07, "CCSD(T) on a cluster": -0.01, "HSE06-D3(BJ)": -0.02, "rev-vdW-DF2": -0.07, "RPBE": 0.08, "ωB97M-V on a cluster": 0.01}, "agreement": "The slab's 3 methods with dispersion agree on the sign, and span 0.05 eV. RPBE, without dispersion, has the opposite sign to r²SCAN+rVV10.", "zero_point_term_to_add_eV": {"r²SCAN+rVV10": 0.03}}, {"quantity": "reaction energy", "definition": "The energy of the products apart less that of the reactants apart. It's negative where the step releases energy. The surface after was relaxed from this path's end, and may not be in its lowest form.", "eV": {"r²SCAN+rVV10": -0.37, "CCSD(T) on a cluster": -0.37, "HSE06-D3(BJ)": -0.33, "rev-vdW-DF2": -0.49, "RPBE": -0.72, "ωB97M-V on a cluster": -0.29}, "agreement": "The slab's 3 methods with dispersion agree on the sign, and span 0.16 eV, or 43% of r²SCAN+rVV10's value. RPBE, without dispersion, has the same sign as r²SCAN+rVV10.", "zero_point_term_to_add_eV": {"r²SCAN+rVV10": 0.14}}, {"quantity": "reaction energy before anything leaves", "definition": "The energy of the path's end less that of the reactants apart.", "eV": {"r²SCAN+rVV10": -0.55, "CCSD(T) on a cluster": -0.54, "HSE06-D3(BJ)": -0.54, "rev-vdW-DF2": -0.68, "RPBE": -0.68, "ωB97M-V on a cluster": -0.48}, "agreement": "The slab's 3 methods with dispersion agree on the sign, and span 0.14 eV, or 25% of r²SCAN+rVV10's value. RPBE, without dispersion, has the same sign as r²SCAN+rVV10.", "zero_point_term_to_add_eV": {"r²SCAN+rVV10": 0.16}}, {"quantity": "desorption energy of what leaves", "definition": "The energy of the products apart less that of the path's end. It includes the surface's relaxation afterwards, and no barrier to it was searched for.", "eV": {"r²SCAN+rVV10": 0.18, "CCSD(T) on a cluster": 0.17, "HSE06-D3(BJ)": 0.21, "rev-vdW-DF2": 0.19, "RPBE": -0.04, "ωB97M-V on a cluster": 0.19}, "agreement": "The slab's 3 methods with dispersion agree on the sign, and span 0.03 eV, or 17% of r²SCAN+rVV10's value. RPBE, without dispersion, has the opposite sign to r²SCAN+rVV10.", "zero_point_term_to_add_eV": {"r²SCAN+rVV10": -0.02}}], "rate_constants": {"about": "log₁₀ of rates in s⁻¹ over one saddle at one site, by harmonic transition-state theory. Each takes its method's energies, and r²SCAN+rVV10's quantum vibrations of the atoms that the zero-point terms cover, with those under 50 cm⁻¹ raised to that. The spread is that of the methods with dispersion. It isn't the whole error, since tunnelling, other paths, anharmonic motion and the other atoms' entropy are left out. None is given where a barrier is too low for the theory, or from a molecule that the method binds by under 3kT. They haven't been checked against measurements, and aren't rates of growth or etching.", "tables": [{"of": "From the gas over the saddle. It's for a free site and an ideal gas at 1 Torr, and holds while adsorbed molecules mostly desorb again. None is given where they would mostly fill the site.", "rates": [{"celsius": 400, "log10_per_second": {"r²SCAN+rVV10": 4.5, "CCSD(T) on a cluster": 2.1, "HSE06-D3(BJ)": 3.3, "rev-vdW-DF2": 5.3, "RPBE": 3.9, "ωB97M-V on a cluster": 1.9}, "spread_in_decades": 3.4}, {"celsius": 600, "log10_per_second": {"r²SCAN+rVV10": 4.9, "CCSD(T) on a cluster": 3.0, "HSE06-D3(BJ)": 4.0, "rev-vdW-DF2": 5.5, "RPBE": 4.4, "ωB97M-V on a cluster": 2.9}, "spread_in_decades": 2.6}, {"celsius": 800, "log10_per_second": {"r²SCAN+rVV10": 5.1, "CCSD(T) on a cluster": 3.6, "HSE06-D3(BJ)": 4.4, "rev-vdW-DF2": null, "RPBE": 4.7, "ωB97M-V on a cluster": 3.5}}, {"celsius": 1000, "log10_per_second": {"r²SCAN+rVV10": 5.3, "CCSD(T) on a cluster": 4.0, "HSE06-D3(BJ)": 4.6, "rev-vdW-DF2": null, "RPBE": 5.0, "ωB97M-V on a cluster": 3.9}}]}, {"of": "Backwards from the path's end over the saddle. The molecule can desorb instead, so this doesn't rank gases by how readily they react.", "rates": [{"celsius": 400, "log10_per_second": {"r²SCAN+rVV10": null, "CCSD(T) on a cluster": null, "HSE06-D3(BJ)": 6.4, "rev-vdW-DF2": null, "RPBE": null, "ωB97M-V on a cluster": null}}]}]}, "notes": ["Where two minima follow each other on the path, the saddle between them wasn't located. They can differ in conformation or in bonding."], "states": {"about": "All of these are r²SCAN+rVV10's, unless a key names another method. An atom's number is its place in the cell, and a bonded neighbour is any atom within about 1.3 times the sum of the covalent radii, which at a saddle can be a mere contact. Energies count from the surface before the step, with any arriving gas far away. An imaginary wavenumber is from DFT's curvature along a direction that the optimiser's model gave, so its size is a lower limit. Stiff vibrations are the harmonic ones above 1300 cm⁻¹, of the atoms around the reacting bonds alone. Bader's charges are left out where their basins were doubtful, and on a slab with covalent bonds between like atoms, where their signs can mislead. Löwdin's are on another scale, and are too positive by the electrons that their orbitals miss, as their mean shows. Atoms' moments are Hirshfeld's. A slab's gap and edges are those of the whole thin slab at its k-points, surface states and underside included, so they aren't the material's own. Those points omit Γ, so they can overstate even the slab's gap, and serve only to compare states. Where a molecule has no bound empty level, its LUMO is a state of its box. The dipole is the whole cell's, and is positive where its positive end is on top.", "in_order": [{"state": "the surface before the step", "is": "a minimum", "lengths_Å": {"Si11–Cl159": 2.06}, "bonded_neighbours_Å": {"Si11": "Cl159 2.06, Si27 2.36, Si23 2.36, Si12 2.42", "Cl159": "Si11 2.06"}, "loewdin_charges_e": {"Si11": 0.37, "Cl159": -0.2, "mean of all atoms": 0.04}, "gap_eV": {"r²SCAN+rVV10": 1.84, "HSE06-D3(BJ)": 2.3}, "band_edges_from_the_vacuum_eV": {"r²SCAN+rVV10": {"highest_filled": -6.37, "lowest_empty": -4.54}, "HSE06-D3(BJ)": {"highest_filled": -6.71, "lowest_empty": -4.41}}, "dipole_e_Å": -1.19}, {"state": "the arriving gas", "is": "an atom of H", "bonded_neighbours_Å": {"H161": "none"}, "loewdin_charges_e": {"H161": 0.0, "mean of all atoms": 0.0}, "moments_muB": {"molecule": 1.0, "H161": 1.0}}, {"state": "the path's start", "is": "a minimum", "energy_eV": -0.04, "lengths_Å": {"H161–Cl159": 3.02, "Si11–Cl159": 2.06}}, {"state": "intermediate 1", "is": "a minimum", "energy_eV": -0.07, "lengths_Å": {"H161–Cl159": 3.06, "Si11–Cl159": 2.06}, "bonded_neighbours_Å": {"Si11": "Cl159 2.06, Si27 2.36, Si23 2.36, Si12 2.42", "Cl159": "Si11 2.06", "H161": "none"}, "loewdin_charges_e": {"Si11": 0.37, "Cl159": -0.19, "H161": -0.01, "mean of all atoms": 0.04}, "moments_muB": {"cell": 1.0, "H161": 0.89}, "gap_eV": {"r²SCAN+rVV10": 1.83, "HSE06-D3(BJ)": 2.3}, "dipole_e_Å": -1.2}, {"state": "the saddle", "is": "a saddle", "energy_eV": 0.18, "lengths_Å": {"H161–Cl159": 1.69, "Si11–Cl159": 2.2}, "angles_deg": {"Si11–Cl159–H161": 173}, "imaginary_wavenumber_per_cm": 691, "bonded_neighbours_Å": {"Si11": "Cl159 2.20, Si23 2.35, Si27 2.35, Si12 2.41", "Cl159": "H161 1.69, Si11 2.20", "H161": "Cl159 1.69"}, "loewdin_charges_e": {"Si11": 0.26, "Cl159": -0.15, "H161": 0.06, "mean of all atoms": 0.04}, "moments_muB": {"cell": 1.0, "H161": 0.53, "Si11": 0.17, "Cl159": 0.15}, "gap_eV": {"r²SCAN+rVV10": 1.55, "HSE06-D3(BJ)": 1.93}, "dipole_e_Å": -1.17}, {"state": "the path's end", "is": "a minimum", "energy_eV": -0.55, "lengths_Å": {"H161–Cl159": 1.28, "Si11–Cl159": 3.49}, "stiff_vibrations_per_cm": [2946], "bonded_neighbours_Å": {"Si11": "Si27 2.34, Si23 2.34, Si12 2.40", "Cl159": "H161 1.28", "H161": "Cl159 1.28"}, "loewdin_charges_e": {"Si11": 0.05, "Cl159": -0.16, "H161": 0.28, "mean of all atoms": 0.04}, "moments_muB": {"cell": 1.0, "Si11": 0.56}, "gap_eV": {"r²SCAN+rVV10": 1.16, "HSE06-D3(BJ)": 1.49}, "dipole_e_Å": -1.11}, {"state": "the surface after the step", "is": "a minimum", "bonded_neighbours_Å": {"Si11": "Si27 2.34, Si23 2.34, Si12 2.40"}, "loewdin_charges_e": {"Si11": 0.06, "mean of all atoms": 0.04}, "moments_muB": {"cell": 1.0, "Si11": 0.6}, "gap_eV": {"r²SCAN+rVV10": 1.23, "HSE06-D3(BJ)": 1.57}, "band_edges_from_the_vacuum_eV": {"r²SCAN+rVV10": {"highest_filled": -6.13, "lowest_empty": -4.9}, "HSE06-D3(BJ)": {"highest_filled": -6.38, "lowest_empty": -4.82}}, "dipole_e_Å": -1.15}, {"state": "the leaving gas", "is": "a molecule of HCl", "lengths_Å": {"H161–Cl159": 1.28}, "stiff_vibrations_per_cm": [2974], "bonded_neighbours_Å": {"Cl159": "H161 1.28", "H161": "Cl159 1.28"}, "loewdin_charges_e": {"Cl159": -0.19, "H161": 0.28, "mean of all atoms": 0.05}, "homo_lumo_gap_eV": {"r²SCAN+rVV10": 7.77, "HSE06-D3(BJ)": 8.29}}]}, "structures": {"about": "Positions in Å of the reacting groups and the atoms that hold them, with the vacuum along +z. The slab is periodic in its plane, so two bonded atoms may be printed a cell apart. The minima and saddles are r²SCAN+rVV10's.", "the path's start": "Si11 8.40 7.69 14.98; Si12 10.82 7.69 14.98; Si23 7.78 5.76 13.77; Si27 7.78 9.61 13.77; Cl159 7.70 7.69 16.91; H161 5.86 7.68 19.31", "the saddle": "Si11 8.40 7.69 14.96; Si12 10.81 7.69 14.98; Si23 7.78 5.76 13.76; Si27 7.78 9.61 13.76; Cl159 7.60 7.68 17.01; H161 6.81 7.59 18.49", "the path's end": "Si11 8.40 7.69 14.96; Si12 10.80 7.69 14.98; Si23 7.78 5.77 13.77; Si27 7.78 9.60 13.77; Cl159 8.23 7.74 18.44; H161 6.96 7.81 18.32"}, "run_times": ["relaxations with the learned potential PET-MAD and D3(BJ) (160 atoms): 26 s on 8 vCPUs (AMD EPYC).", "search for the step's paths with the learned potential PET-MAD and D3(BJ) (161 atoms): 737 s on 16 vCPUs (AMD EPYC).", "r²SCAN+rVV10 relaxation in our DFT code, with the learned potential PET-MAD choosing the steps, 2 runs (159 to 160 atoms): 47 to 160 s each on 16 vCPUs (AMD EPYC).", "r²SCAN+rVV10 single point in our DFT code, with a search for lower electronic states, 6 runs (159 to 161 atoms): 119 to 202 s each on 16 vCPUs (AMD EPYC).", "r²SCAN+rVV10 relaxation of a molecule in our DFT code, with the learned potential PET-MAD choosing the steps, 2 runs (1 to 2 atoms): 10 to 35 s each on 8 vCPUs (AMD EPYC).", "r²SCAN+rVV10 single point of a molecule in our DFT code, with a search for lower electronic states, 2 runs (1 to 2 atoms): 13 to 34 s each on 8 vCPUs (AMD EPYC).", "r²SCAN+rVV10 search for saddles and their ends in our DFT code, with the learned potential PET-MAD choosing the steps (161 atoms): 2,227 s on 16 vCPUs (AMD EPYC).", "rev-vdW-DF2 single point of a molecule in our DFT code, with a search for lower electronic states, 2 runs (1 to 2 atoms): 9 to 10 s each on 8 vCPUs (AMD EPYC).", "RPBE single point of a molecule in our DFT code, with a search for lower electronic states, 2 runs (1 to 2 atoms): 6 to 7 s each on 8 vCPUs (AMD EPYC).", "HSE06-D3(BJ) single point of a molecule in our DFT code, with a search for lower electronic states, 2 runs (1 to 2 atoms): 8 to 10 s each on 8 vCPUs (AMD EPYC).", "rev-vdW-DF2 single point in our DFT code, with a search for lower electronic states (160 atoms): 69 s on 16 vCPUs (AMD EPYC).", "RPBE single point in our DFT code, with a search for lower electronic states (160 atoms): 47 s on 16 vCPUs (AMD EPYC).", "HSE06-D3(BJ) single point in our DFT code, with a search for lower electronic states (160 atoms): 26 s on one H200.", "rev-vdW-DF2 single points on 4 structures in our DFT code, with a search for lower electronic states (161 atoms): 471 s on 16 vCPUs (AMD EPYC).", "RPBE single points on 4 structures in our DFT code, with a search for lower electronic states (161 atoms): 298 s on 16 vCPUs (AMD EPYC).", "HSE06-D3(BJ) single points on 4 structures in our DFT code, with a search for lower electronic states (161 atoms): 82 s on one H200.", "r²SCAN+rVV10 force constants by finite differences in our DFT code, 5 runs (159 to 161 atoms): 320 to 846 s each on 16 vCPUs (AMD EPYC).", "r²SCAN+rVV10 force constants by finite differences in our DFT code, 2 runs (1 to 2 atoms): 20 to 24 s each on 8 vCPUs (AMD EPYC).", "single points of a molecule or a capped cluster in HSE06-D3(BJ), ωB97M-V, r²SCAN+rVV10, in a triple-zeta basis, in our DFT code, 7 runs (1 to 15 atoms): 3 to 12 s each on 8 vCPUs (AMD EPYC).", "CCSD(T) of a molecule or a capped cluster in a triple-zeta basis, with MP2 in a quadruple-zeta one, in our DFT code, 7 runs (1 to 15 atoms): 2 to 150 s each on 8 vCPUs (AMD EPYC)."]}